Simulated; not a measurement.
{"formula": "Ce2Np2Se7", "space_group": "Imm2", "property": "a calculation that gave no result", "of": {"calculation": "relaxation and ground state"}, "method": {"name": "r²SCAN+rVV10", "program": "dft"}, "structure": {"left_out_as_possibly_compressed": true, "relaxed_in": null, "starting_structure": "a calculated one from the Alexandria database"}, "notes_on_the_results": {"notes": ["It was stopped before it finished."]}, "run_times": {"relaxation_and_ground_state": ["The learned potential PET-OMat, first guess at the structure, which DFT may not use (11 atoms): 8 s on 4 vCPUs (Intel Xeon).", "r²SCAN+rVV10 single point (11 atoms, 40 k-points, spin-polarised): 8.6 min on 4 vCPUs (Intel Xeon).", "r²SCAN+rVV10 single point, 21 runs (spin-polarised): from 55 s (11 atoms, 135 k-points, light settings) to 32 min (22 atoms, 80 k-points, light settings) on 16 vCPUs, summing to 2.3 h.", "r²SCAN+rVV10 single point, 2 runs (spin-polarised): 58 min (11 atoms, 576 k-points) and 2.2 h (22 atoms, 288 k-points) on 32 vCPUs (Intel Xeon).", "r²SCAN+rVV10 relaxation, 7 runs (spin-polarised): from 5.8 min (11 atoms, 135 k-points, 6 steps) to 74 min (11 atoms, 135 k-points, 10 steps) on 16 vCPUs (Intel Xeon), summing to 3.9 h.", "r²SCAN+rVV10 relaxation, 2 runs (spin-polarised): 2.4 h (11 atoms, 576 k-points, 8 steps) and 2.5 h (22 atoms, 80 k-points, 9 steps) on 32 vCPUs (Intel Xeon).", "r²SCAN+rVV10 relaxation, with its SCF unconverged, 7 runs (spin-polarised): from 6.0 min (11 atoms, 135 k-points) to 2.2 h (22 atoms, 288 k-points) on 16 vCPUs (Intel Xeon), summing to 4.5 h.", "r²SCAN+rVV10 single point, with its SCF unconverged, 2 runs (spin-polarised): 30 min (11 atoms, 576 k-points) and 61 min (22 atoms, 288 k-points) on 16 vCPUs (Intel Xeon).", "r²SCAN+rVV10 relaxation, out of memory (22 atoms, 288 k-points, spin-polarised): 9 s on 32 vCPUs (Intel Xeon).", "Together these used 454 vCPU-hours."]}}